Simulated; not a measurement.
{"formula": "SrPdIn4", "space_group": "Cmcm", "property": "Bader charges", "method": {"name": "r²SCAN, with Bader's analysis of the density", "program": "our DFT code", "known_error": "In our tests on over 100 crystals, our DFT code's and VASP's mean charges of an element differed by 0.01 e in the median, and by about 0.3 e at most, in perchlorates, where our DFT code's match a calculation with all the electrons."}, "notes": ["Sites are numbered by element in the order of the structure's list, and are given only where an element's atoms differ by 0.05 e or more.", "A Bader charge is not an oxidation state: in a salt it's usually smaller, and in an alloy it also counts how the atoms share the space.", "Our own script averages the atoms' charges, and gives any maximum of the density on a bond between two like atoms of a non-metal or metalloid to those atoms.", "Electrons between the atoms, as in an electride, count as an atom's unless the density has a maximum there."], "structure": {"cell": {"a": 4.583, "b": 17.196, "c": 7.516}, "sites": [["Sr", "4c", 0, 0.3766, 0.25], ["Pd", "4c", 0, 0.7251, 0.25], ["In", "4a", 0, 0, 0], ["In", "4c", 0, 0.5697, 0.25], ["In", "8f", 0, 0.1851, 0.0511]], "relaxed_in": "r²SCAN", "starting_structure": "a calculated one from the Materials Project"}, "values": {"mean_charges_e": {"Sr": 1.34, "Pd": -1.01, "In": -0.08}, "charges_of_unlike_sites_e": {"In1": -0.34, "In2": -0.09, "In3": 0.05}, "mean_basin_volumes_Å3": {"Sr": 19.9, "Pd": 22.9, "In": 26.3}}, "ground_state": {"method": "r²SCAN", "program": "our DFT code", "energy_above_hull_meV_per_atom": 2, "magnetic_order": "none"}, "run_times": {"this_property": ["Our DFT code, r²SCAN single point with Bader charges (12 atoms, 360 k-points): 16 s on 16 vCPUs (AMD EPYC)."]}}